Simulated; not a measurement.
{"material": "amorphous Si₆₅B₃₅ oxynitride with 38% N", "family": "silicate glasses and oxynitrides", "design": {"base": "Si", "second": "B", "second_percent": 35, "third": null, "third_percent": 0, "fourth": null, "fourth_percent": 0, "nitrogen": 38}, "nominal_atomic_percent": {"B": 13.81, "N": 23.0, "O": 37.53, "Si": 25.66}, "method": "One cell of this glass, which learned potentials quenched from the melt and DFT then relaxed. One cell's values scatter about the glass's. Springs kept the hot anions from pairing. So fast a quench leaves more disorder than a real glass has, and the composition may really crystallise or unmix. VASP then calculated the cells in r²SCAN+rVV10 at one k-point, without spin. A cell counts as relaxed if no force is over 0.15 eV/Å. A learned potential proposes how the ions follow a strain or a field, and directions in which it slides are pinned. That can leave one cell's modulus a fifth too high. The moduli are Voigt's averages, an upper bound. Neighbours are counted within 1.32 times the cation's usual distance to its three nearest anions, and their means are over the cations. The mean bond length averages each kind of bond's median. The formation energy is from the elements' crystals and molecules, whose runs had their own cutoff and k-meshes, with no correction. The electrons' responses are plain r²SCAN's. The spectrum is of independent electrons on a finer mesh, with the empty bands raised by HSE06's shift. Tauc's line is fitted where α is 30,000 to 200,000 per cm, and no gap is given where it ends well below the cells' lowest transitions. The index is at 633 nm, from ε∞ in a finite field, with that spectrum's dispersion.", "check_against_measurements": {"summary": "Against measurements on dense films and bulk glasses of oxides and oxynitrides, this method's mean error, and its root-mean-square error in a change, were: density 1% low and 5% (45 cases); Young's modulus 18% low and 21% (29 cases); index 1% high and 3% (34 cases); dielectric constant κ 3% low and 37% (76 cases); Tauc gap 13% low and 23% (31 cases, and 1 with no value). Over amorphous materials of all sorts, they were 1% high and 2% for 50 bond lengths, and 1% high and 13% for 53 coordination numbers. No formation energy or thermal conductivity was compared.", "properties": {"density": {"bar": "met", "least_change_taken_as_resolved": "12%"}, "Young's modulus": {"bar": "missed, with an error in a change of 21% (23% among films), against a bar of 11% and 64% for predicting no change", "least_change_taken_as_resolved": "26%"}, "refractive index": {"bar": "missed, with an error in a change of 4.1% among films, against a bar of 3.5% and 19% for predicting no change", "least_change_taken_as_resolved": "7%"}, "dielectric constant κ": {"bar": "missed, with an error in a change of 37% (45% among films), against a bar of 15% and 90% for predicting no change", "least_change_taken_as_resolved": "57%"}, "Tauc gap": {"bar": "missed, with an error in a change of 23%, against a bar of 9% and 39% for predicting no change", "least_change_taken_as_resolved": "26%"}, "mean bond length": {"bar": "missed, with an error in a change of 2.7% among films, against a bar of 2% and 22% for predicting no change", "least_change_taken_as_resolved": "4%"}, "mean coordination number": {"bar": "missed, with an error in a change of 13% (15% among films), against a bar of 10% and 69% for predicting no change", "least_change_taken_as_resolved": "17%"}}}, "caution": "Some of these results are doubtful; see the notes after them.", "atoms_in_the_cell": {"B": 14, "N": 24, "O": 39, "Si": 27}, "density_g_per_cm3": 2.329, "youngs_modulus_gpa": 99.426, "mean_coordination": 3.634, "mean_bond_length_angstrom": 1.6, "formation_energy_ev_per_atom": -2.01, "bulk_modulus_gpa": 64.857, "shear_modulus_gpa": 39.946, "failures": [], "structure_from_the_learned_potential": {"cubic_cell_side_angstrom": 11.046, "positions_angstrom": {"B": [[6.341, 3.014, 0.446], [10.197, 4.786, 9.096], [8.164, 4.019, 1.423], [2.637, 9.938, 10.389], [9.532, 10.8, 10.087], [2.453, 0.323, 4.71], [1.286, 4.977, 6.294], [3.105, 10.454, 6.742], [7.784, 7.444, 3.743], [8.696, 5.91, 10.88], [6.408, 1.055, 7.284], [5.923, 1.257, 11.045], [10.282, 9.01, 6.156], [10.392, 2.179, 9.111]], "N": [[4.334, 6.88, 8.288], [4.695, 4.527, 8.695], [2.065, 11.027, 10.874], [0.42, 8.823, 5.437], [8.987, 5.578, 9.548], [7.285, 1.365, 6.299], [3.881, 9.458, 7.243], [1.264, 0.066, 3.867], [10.421, 0.901, 9.847], [9.008, 2.72, 1.3], [5.044, 6.394, 0.18], [6.475, 1.809, 1.238], [10.376, 3.446, 9.807], [2.451, 5.083, 7.181], [5.559, 2.524, 10.387], [10.272, 9.926, 0.025], [8.274, 10.815, 1.835], [7.096, 6.492, 4.592], [0.573, 3.807, 5.81], [2.368, 0.243, 6.106], [3.17, 8.841, 9.906], [6.313, 10.678, 7.902], [9.409, 5.141, 0.911], [5.148, 5.622, 5.87]], "O": [[5.878, 10.746, 2.829], [6.4, 8.599, 9.795], [11.03, 0.626, 1.563], [10.434, 2.127, 7.727], [6.573, 3.628, 4.804], [2.773, 7.463, 5.113], [3.615, 0.554, 3.989], [8.298, 10.575, 9.653], [2.202, 2.064, 2.104], [2.622, 5.834, 9.918], [1.846, 7.619, 7.722], [5.409, 1.938, 7.799], [6.378, 8.645, 1.337], [5.472, 10.461, 5.392], [0.73, 3.806, 1.02], [3.452, 6.81, 2.461], [7.758, 6.816, 0.207], [10.356, 9.514, 2.929], [8.851, 7.058, 2.948], [7.908, 1.723, 3.623], [7.026, 4.159, 0.585], [10.466, 5.055, 3.548], [4.19, 9.02, 3.645], [0.28, 5.609, 8.847], [5.336, 5.175, 2.91], [3.391, 4.449, 1.281], [7.456, 8.777, 3.652], [7.205, 3.725, 8.504], [1.654, 8.527, 3.063], [9.267, 9.074, 6.813], [0.657, 6.168, 5.936], [7.42, 6.141, 7.331], [9.116, 3.096, 5.444], [1.836, 4.289, 3.404], [9.572, 4.503, 7.594], [6.2, 8.244, 6.556], [5.927, 11.031, 10.611], [7.976, 4.532, 2.752], [0.025, 2.421, 3.523]], "Si": [[4.288, 5.882, 9.729], [6.368, 7.629, 0.077], [3.414, 8.299, 8.395], [7.954, 1.506, 2.035], [0.65, 9.527, 3.829], [6.054, 5.081, 4.381], [10.243, 3.607, 0.478], [4.371, 5.708, 1.707], [9.238, 5.53, 2.649], [2.098, 3.692, 1.898], [9.857, 10.312, 1.619], [6.47, 6.738, 6.165], [8.084, 5.026, 8.237], [0.401, 3.894, 4.098], [6.729, 10.19, 9.459], [0.931, 1.309, 2.777], [4.785, 10.494, 3.961], [10.172, 3.276, 6.618], [7.031, 9.714, 2.379], [0.457, 0.131, 10.928], [1.782, 5.932, 8.546], [7.638, 2.388, 5.092], [5.588, 9.69, 6.783], [5.681, 3.143, 8.811], [4.2, 5.413, 7.266], [3.062, 7.907, 3.545], [1.457, 7.567, 6.034]]}}, "structure_relaxed_by_dft": {"cubic_cell_side_angstrom": 11.006, "positions_angstrom": {"B": [[6.317, 3.001, 0.425], [10.165, 4.759, 9.05], [8.127, 3.998, 1.416], [2.638, 9.902, 10.369], [9.496, 10.743, 10.051], [2.441, 0.382, 4.726], [1.297, 4.943, 6.261], [3.066, 10.467, 6.776], [7.758, 7.431, 3.725], [8.676, 5.898, 10.83], [6.419, 1.047, 7.234], [5.873, 1.247, 0.007], [10.233, 8.965, 6.192], [10.369, 2.151, 9.061]], "N": [[4.302, 6.857, 8.256], [4.698, 4.509, 8.659], [2.083, 0.005, 10.838], [0.413, 8.807, 5.465], [8.954, 5.552, 9.505], [7.316, 1.325, 6.268], [3.834, 9.436, 7.232], [1.269, 0.059, 3.876], [10.397, 0.883, 9.806], [8.979, 2.707, 1.283], [5.032, 6.373, 0.18], [6.45, 1.806, 1.23], [10.346, 3.416, 9.752], [2.448, 5.056, 7.152], [5.527, 2.503, 10.332], [10.247, 9.868, 0.026], [8.237, 10.765, 1.809], [7.071, 6.476, 4.568], [0.585, 3.777, 5.779], [2.392, 0.33, 6.12], [3.141, 8.781, 9.907], [6.288, 10.635, 7.874], [9.398, 5.135, 0.895], [5.128, 5.591, 5.829]], "O": [[5.843, 10.736, 2.811], [6.361, 8.561, 9.76], [10.997, 0.604, 1.567], [10.401, 2.093, 7.675], [6.543, 3.589, 4.775], [2.774, 7.452, 5.102], [3.598, 0.648, 3.998], [8.246, 10.552, 9.647], [2.214, 2.037, 2.083], [2.618, 5.796, 9.895], [1.829, 7.585, 7.712], [5.401, 1.932, 7.716], [6.344, 8.599, 1.362], [5.415, 10.436, 5.368], [0.742, 3.779, 1.0], [3.452, 6.793, 2.462], [7.745, 6.811, 0.205], [10.287, 9.489, 2.955], [8.813, 7.048, 2.912], [7.899, 1.697, 3.602], [7.003, 4.15, 0.564], [10.447, 5.06, 3.531], [4.099, 9.066, 3.59], [0.281, 5.587, 8.808], [5.325, 5.14, 2.888], [3.396, 4.428, 1.258], [7.426, 8.766, 3.665], [7.192, 3.69, 8.471], [1.586, 8.455, 3.071], [9.217, 8.991, 6.855], [0.662, 6.135, 5.907], [7.384, 6.119, 7.299], [9.091, 3.103, 5.395], [1.853, 4.268, 3.386], [9.542, 4.475, 7.552], [6.142, 8.217, 6.528], [5.868, 10.972, 10.587], [7.957, 4.521, 2.747], [0.028, 2.412, 3.49]], "Si": [[4.281, 5.854, 9.69], [6.343, 7.602, 0.087], [3.384, 8.272, 8.383], [7.927, 1.492, 2.016], [0.625, 9.493, 3.851], [6.053, 5.052, 4.35], [10.212, 3.589, 0.462], [4.364, 5.69, 1.697], [9.223, 5.521, 2.619], [2.109, 3.665, 1.879], [9.819, 10.255, 1.618], [6.432, 6.716, 6.135], [8.058, 5.003, 8.196], [0.408, 3.882, 4.075], [6.686, 10.152, 9.434], [0.946, 1.29, 2.771], [4.734, 10.516, 3.934], [10.146, 3.249, 6.573], [6.994, 9.69, 2.386], [0.47, 0.114, 10.886], [1.782, 5.892, 8.518], [7.627, 2.365, 5.067], [5.535, 9.666, 6.756], [5.663, 3.116, 8.762], [4.184, 5.384, 7.229], [3.029, 7.895, 3.528], [1.451, 7.537, 6.021]]}}, "notes_on_the_results": {"known_limit": "Over the 6 cells of amorphous Si₆₅B₃₅ oxynitride with 38% N, 6 of the 83 B atoms have only two neighbours. The learned potential's fast quench often leaves such atoms, so boron's coordination here, and the properties that depend on it, needn't be a real glass's."}, "run_times": ["melt and quench on the learned potential PET-MAD-S 1.6 (with VASP's single points, to correct its pressure), 6 runs (96 to 104 atoms): 5,466 to 6,315 s each on 4 vCPUs (AMD EPYC).", "r²SCAN+rVV10 relaxation in VASP, 6 runs (96 to 104 atoms): 154 to 543 s each on 16 vCPUs (AMD EPYC, Intel Xeon).", "r²SCAN response to a field in VASP, 4 runs (96 to 104 atoms): 550 to 1,084 s each on 16 vCPUs (AMD EPYC, Intel Xeon).", "r²SCAN+rVV10 force constants in VASP, 4 runs (96 to 104 atoms): 330 to 484 s each on 16 vCPUs (AMD EPYC).", "r²SCAN+rVV10 elastic constants in VASP, 6 runs (96 to 104 atoms): 383 to 1,406 s each on 16 vCPUs (AMD EPYC, Intel Xeon).", "HSE06 levels in VASP, 4 runs (96 to 104 atoms): 71 to 115 s each on 16 vCPUs (AMD EPYC).", "r²SCAN optical spectrum in VASP, 4 runs (96 to 104 atoms): 497 to 947 s each on 16 vCPUs (AMD EPYC).", "r²SCAN response to a field in VASP (again, by damped steps, as the Born charges had missed their sum rule) (96 atoms): 726 s on 16 vCPUs (AMD EPYC)."]}